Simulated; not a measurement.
{"formula": "IrPTe", "space_group": "Pbca", "property": "dielectric response", "method": {"name": "r²SCAN perturbation theory, at 0 K", "program": "dft"}, "notes": ["In our tests on crystals that have gaps under 1.5 eV and no Pb or Bi, the electronic permittivity was up to 40% off.", "The indices and the reflectance, at normal incidence, hold well below the gap and above the vibrations, and the polarisability is by Clausius and Mossotti's relation. A single permittivity is a mean over directions, and the single index and the reflectance follow from the mean electronic permittivity. The principal indices are listed lowest first, and the birefringence is their spread.", "Tensors have x along a and y in the plane of a and b, and a Born tensor is that of the atom at its site's listed position, with a row for each direction of the field.", "The listed frequencies are harmonic, at Γ and transverse, with each degenerate set given once. Stability away from Γ wasn't calculated.", "The values leave out spin–orbit coupling.", "The remaining notes are on the crystal's structure and ground state.", "A real form can lie above another if it is made at high pressure or temperature. DFT can also misrank two forms, as r²SCAN puts rutile above anatase, and hcp Co above bcc."], "caution": "Some of these results are doubtful; see the notes after them.", "values": {"static_permittivity": 21.6, "electronic_permittivity": 17.4, "ionic_permittivity": 4.2, "refractive_index": 4.17, "principal_refractive_indices": [3.968, 4.096, 4.427], "birefringence": 0.46, "reflectance_below_the_gap": 0.376, "electronic_polarisability_Å3_per_formula_unit": 11.5, "static_permittivity_tensor": [[21.1, 0, 0], [0, 19.7, 0], [0, 0, 23.9]], "electronic_permittivity_tensor": [[16.8, 0, 0], [0, 15.7, 0], [0, 0, 19.6]], "born_charges_e": [{"site": "Ir", "mean": -4.31, "tensor": [[-4.36, 0.6, 0.12], [0.23, -4.24, -0.1], [0.29, -0.46, -4.33]]}, {"site": "P", "mean": 2.87, "tensor": [[2.76, -0.57, 0.31], [-0.54, 2.75, -0.32], [0.51, -0.41, 3.11]]}, {"site": "Te", "mean": 1.44, "tensor": [[1.6, -0.46, -0.12], [-0.14, 1.49, 0.02], [0.37, 0.22, 1.23]]}], "infrared_active_frequencies_cm-1": [77, 114, 136, 140, 141, 157, 162, 174, 175, 184, 185, 190, 193, 205, 205, 334, 334, 347, 348, 352, 352, 369, 395, 396], "permittivity_that_each_adds": [0.05, 0.01, 0.0, 0.03, 0.01, 0.04, 0.21, 0.33, 0.29, 0.01, 0.5, 0.06, 0.21, 0.24, 0.03, 0.0, 0.44, 0.27, 0.21, 0.43, 0.11, 0.4, 0.31, 0.0], "other_optical_frequencies_cm-1": [62, 74, 79, 102, 115, 116, 119, 121, 122, 132, 137, 139, 145, 151, 159, 160, 162, 170, 170, 170, 172, 175, 176, 180, 182, 192, 197, 206, 209, 212, 333, 335, 336, 338, 344, 349, 352, 357, 357, 360, 376, 383, 397, 397, 412], "highest_polar_longitudinal_frequency_cm-1": 408}, "structure": {"cell": {"a": 6.069, "b": 6.089, "c": 12.305}, "sites": [["Ir", "8c", 0.0209, 0.174, 0.1418], ["P", "8c", 0.123, 0.5455, 0.1898], ["Te", "8c", 0.1197, 0.2112, 0.9271]], "relaxed_in": "r²SCAN", "starting_structure": "a calculated one from the Materials Project"}, "ground_state": {"method": "r²SCAN", "program": "dft", "energy_above_hull_meV_per_atom": 36, "magnetic_order": "none"}, "notes_on_the_results": {"notes": ["The k-mesh may be coarse for the vibrations. It wasn't refined further, since a small error in their forces would change the static permittivity by under 4%.", "The least direct gap is only 1.12 eV in r²SCAN, whose gaps are usually too narrow, so the electronic permittivity and the figures that grow with it may be too large. In our tests r²SCAN's ε∞ was 7% above measurement in GaAs, but 29% in Cu₂O, whose band edge has d states.", "Of the 4.20 that the ions add to the mean permittivity, 0.50 comes from the vibration at 185 cm⁻¹ (kinetic energy 59% Te and 39% Ir), 0.44 from that at 334 cm⁻¹ (90% P) and 0.43 from that at 352 cm⁻¹ (92% P). The lowest vibration that adds 0.1 or more is at 162 cm⁻¹ (71% Te and 26% Ir), and adds 0.21. The polar vibrations' mean frequency, weighted by what each adds and taken over inverse squares, is 232 cm⁻¹. That leaves out those under 157 cm⁻¹, which together add only 0.10.", "The lowest optical vibration's kinetic energy is 59% Ir, 31% Te and 10% P, and the highest one's 92% P.", "The structure's symmetry forbids piezoelectricity.", "The remaining notes are on the crystal's structure and ground state.", "Another structure of this formula, one built by analogy with a form of IrAsTe, in space group P2_13, lies 28 meV per atom below the crystal.", "Without spin–orbit coupling, a narrow gap in r²SCAN of a compound of Sb, Te, Hg or Tl can be too wide as well as too narrow."], "on_the_method": {"known_error": "In our tests against measurements, in r²SCAN, electronic permittivities over 5, in transition metals' compounds, were typically 16% too high (12 crystals), and static ones from 20 to 40 were 16% off (20, mostly measured at room temperature)."}}, "run_times": {"this_property": ["r²SCAN DFPT Γ-point phonons, permittivity and Born charges with their ground state (24 atoms, 48 k-points, further k-points of its own for the field's response): 3.3 min on 16 vCPUs (AMD EPYC)."]}}